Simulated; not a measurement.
{"formula": "Nd7Pt3", "space_group": "P6_3mc", "property": "orbital make-up of the electronic states", "method": {"name": "r²SCAN, with Löwdin's projections of the states", "program": "our DFT code", "known_error": "In our tests on 61 crystals, our DFT code and VASP agreed within 0.05 eV on a centre and 1 point on a share nine times in ten, but another choice of orbitals often changes a share by 10 to 60% of itself, and typically moves a centre by 0.1 eV, or by 0.3 for an early metal's d and 0.7 for a metal's p."}, "notes": ["Our DFT code projects the states on free atoms' orbitals, made orthogonal by Löwdin's method, and our own script averages over energy, so counts and shares are approximate.", "A shell's centre is the mean energy of the middle 80% of its filled states, over all its element's atoms, and its marks are the means around their 10% and 90% points. Its count includes its share of the bonds, so a formally empty shell has one too.", "Energies are from the Fermi level, and states are counted down to −12 eV, or −17 for Nd 5d. A shell may have gaps between its marks, so its centre is a mean and needn't be a level. Weight in a distant band can pull a mark far out, and the centre too.", "Densities of states are of both spins, and are converged to about 5%, except beside narrow peaks and in dips. Those at the Fermi level are averaged over about 0.1 eV, so beside a steep edge they take in its tail.", "The rest of the states lies in shells that aren't named, such as most elements' outer s, or in no orbital, as between the atoms. Most metals' empty p shells aren't projected on, so their neighbours' counts and shares take in part of that weight.", "The d shell of Nd is wide enough to take in part of the neighbours' states, so its weight in the filled states and at the Fermi level can be too high.", "These states are calculated without spin–orbit coupling, which would split Pt 5d.", "The remaining notes are on the crystal's structure and ground state.", "Nd is calculated as trivalent, with its 4f electrons held in the core, so their moment and levels are left out. Its PAW file is pslibrary's, regenerated with an added f projector that was set by agreement with VASP.", "The ground state's values with spin–orbit coupling are our DFT code's without it, plus the changes that VASP finds in r²SCAN, since our DFT code can't add it with our PAW files that hold 4f electrons in the core."], "structure": {"cell": {"a": 10.162, "c": 6.478}, "sites": [["Nd", "2b", "1/3", "2/3", 0], ["Nd", "6c", 0.1267, 0.8733, 0.2118], ["Nd", "6c", 0.4631, 0.5369, 0.5166], ["Pt", "6c", 0.1892, 0.8108, 0.7666]], "relaxed_in": "r²SCAN", "starting_structure": "a calculated one from the Materials Project"}, "values": {"filled_shells": {"Nd 5d": {"electrons_per_atom": 2.2, "centre_eV": -1.67, "lower_mark_eV": -4.1, "upper_mark_eV": -0.2}, "Pt 5d": {"electrons_per_atom": 8.9, "centre_eV": -3.61, "lower_mark_eV": -4.0, "upper_mark_eV": -3.2}}, "states_at_the_fermi_level_per_eV_per_atom": 1.09, "mean_states_per_eV_per_atom_in_ranges_from_the_fermi_level": {"−1.5 to 0 eV": 0.77, "−0.3 to 0 eV": 1.15, "0 to 0.3 eV": 1.02, "0 to 1.5 eV": 1.07}, "shares_at_the_fermi_level_percent": {"Nd 5d": 83, "Pt 5d": 4, "the rest": 13}, "states_at_the_fermi_level_per_eV_per_atom_of_its_element": {"Nd 5d": 1.29, "Pt 5d": 0.16}}, "ground_state": {"method": "r²SCAN", "program": "our DFT code", "energy_above_hull_meV_per_atom": 0, "magnetic_order_without_4f_moments": "none"}, "notes_on_the_results": {"notes": ["Within 1.5 eV of the Fermi level the density of states, per eV and atom and averaged over about 0.1 eV, is highest (1.46) at +0.80 eV. Within 1.5 eV of the Fermi level it is lowest (0.37) at −1.20 eV."]}, "run_times": {"this_property": ["Our DFT code, r²SCAN single point with density of states (20 atoms, 96 k-points, 640-point k-mesh for the density of states): 2.0 min on 16 vCPUs (AMD EPYC)."]}}